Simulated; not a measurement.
{"material": "CoAl(110) on AlF₃(10−10) (rhombohedral trifluoride structure)", "family": "metal films on oxides and halides", "design": {"metal": "CoAl(110)", "substrate": "AlF3(10-10)"}, "interface": "CoAl(110) on AlF₃(10−10) (rhombohedral trifluoride structure)", "metal_structure": "caesium chloride", "model": "A clean film on a clean face, at 0 K. It is strained to a common cell with at least six of its atoms to a layer, and never to a smaller one or a multiple of that, even where the two lattices match, so it usually meets the face at many different sites. The work of adhesion is the work to part them, or twice the metal's surface energy if that is less. The contact angle follows from it by the Young–Dupré equation.", "method": "r²SCAN+rVV10 with PAW at 450 eV, in the DFT code. The learned potential PET-MAD searched for the face's reconstruction and the film's placing, and DFT relaxed the lowest that it found, with the ceramic's lower half held and the film's outer layers rigid. There is no dipole correction. Each material's crystal and surface energy, and an insulator's band edges, were calculated once beforehand, and aren't among this design's timed runs.", "check_against_measurements": {"summary": "The work of adhesion was compared with published wetting, mostly read at second hand (Harding 1970, Ogino 1973, Li 1992, Gladkikh 2015, and others). Nearly all is of liquid drops, whose works were divided by 0.78, the median ratio of the liquids' measured tensions to the calculated surface energies. On 46 pairs, changes were 0.73 J/m² off, against 0.84 for predicting none, but changes of substrate alone were no better than predicting none, and Fe, Co and Ni on silica came out about 1 J/m² too low. So the least change is supported only for a change of metal. A single contact angle, fitted to all pairs, does better, at 0.60. Pairs that reacted in the laboratory were left out, though some are allowed here, such as Ti on MgO. The angle was not scored, and the height and the barrier are unchecked. Three pairs that were found later, on Y₂O₃ and BaTiO₃, were missed by 0.4 to 0.6 J/m², and leave those figures nearly as they are. Only 16 of the listed crystals were compared, so the rest are unchecked, as are films of Sb, Bi and compounds.", "properties": {"work of adhesion": {"bar": "missed, with an error in a change of 0.73 J/m² where at most 0.45 was allowed, and 73% of signs right where 80% were needed", "least_change_taken_as_resolved": "0.8 J/m²"}}, "failed": {"a work of adhesion's change between two substrates": "an error in a change of 0.68 J/m², against a bar of 0.45 and 0.60 for predicting no change"}}, "warnings": ["The film is perfectly ordered, and none of its elements is let gather at a face. Its contact angle is only formal."], "work_of_adhesion_J_per_m2": 0.16, "work_to_part_J_per_m2": 0.16, "work_to_part_before_sides_relax_J_per_m2": 0.17, "work_to_part_by_PET_MAD_J_per_m2": 0.08, "given_back_as_sides_relax_J_per_m2": {"film": 0.0, "ceramic": 0.0}, "contact_angle_degrees": 160, "metal_surface_energy_J_per_m2": 2.67, "ceramic_surface_energy_mean_of_both_faces_J_per_m2": 1.28, "in_the_top_angstrom_of_a_cell_of_the_bare_face": "2 F", "area_angstrom2": 120.0, "film_principal_strains": [0.0177, -0.0457], "angle_as_laid_between_film_shortest_in_plane_bond_and_face_shortest_repeat_degrees": 0.0, "k_mesh": [5, 1, 1], "electron_barrier_with_HSE06_edges_eV": 2.63, "ceramic_HSE06_gap_on_its_mesh_eV": 10.71, "barrier_range_over_the_middle_atoms_eV": 0.55, "barrier_definition": "The bulk's HSE06 conduction edge, lined up on the electrostatic potential at the slab's middle atoms, less the slab's r²SCAN+rVV10 Fermi level. The range is the span of those atoms' line-ups. That span is between single sites of a thin, relaxed slab, and isn't the mean's error. In 173 test designs the innermost atoms alone moved the mean by at most about 0.25 eV.", "bulk_HSE06_and_r2SCAN_edges_seconds_on_16_CPUs": 45, "crystals": ["AlF₃ is indexed in R-3c, with a = 4.802 Å, c = 12.491 Å, as DFT relaxed it. It started from the Crystallography Open Database's entry 1000467, which PET-MAD relaxed first.", "CoAl is indexed in Pm-3m, with a = 2.818 Å, as DFT relaxed it. It started from the Materials Project's entry mp-284, which PET-MAD relaxed first."], "structure_relaxed_by_PET_MAD": {"cell_angstrom": [[-1.723, 4.482, 0.0], [-23.319, -8.964, 0.0], [0.0, 0.0, 29.324]], "elements": ["F", "F", "F", "F", "F", "F", "Al", "Al", "Al", "Al", "F", "F", "F", "F", "F", "F", "F", "F", "F", "F", "F", "F", "Al", "Al", "Al", "Al", "F", "F", "F", "F", "F", "F", "F", "F", "F", "F", "F", "F", "Al", "Al", "Al", "Al", "F", "F", "F", "F", "F", "F", "F", "F", "F", "F", "F", "F", "Al", "Al", "Al", "Al", "F", "F", "F", "F", "F", "F", "F", "F", "F", "F", "F", "F", "Al", "Al", "Al", "Al", "F", "F", "F", "F", "F", "F", "F", "F", "F", "F", "F", "F", "Al", "Al", "Al", "Al", "F", "F", "F", "F", "F", "F", "Al", "Al", "Al", "Al", "Al", "Al", "Al", "Al", "Al", "Al", "Al", "Co", "Co", "Co", "Co", "Co", "Co", "Co", "Co", "Co", "Co", "Co", "Al", "Al", "Al", "Al", "Al", "Al", "Al", "Al", "Al", "Al", "Al", "Co", "Co", "Co", "Co", "Co", "Co", "Co", "Co", "Co", "Co", "Co", "Al", "Al", "Al", "Al", "Al", "Al", "Al", "Al", "Al", "Al", "Al", "Co", "Co", "Co", "Co", "Co", "Co", "Co", "Co", "Co", "Co", "Co", "Al", "Al", "Al", "Al", "Al", "Al", "Al", "Al", "Al", "Al", "Al", "Co", "Co", "Co", "Co", "Co", "Co", "Co", "Co", "Co", "Co", "Co"], "positions_angstrom": [[-9.545, -3.097, 5.5], [-21.205, -7.579, 5.5], [-5.054, 2.615, 5.503], [-16.714, -1.867, 5.503], [-7.877, 0.176, 6.797], [-19.537, -4.306, 6.797], [-4.026, -1.445, 6.904], [-15.685, -5.927, 6.904], [-11.508, 0.614, 6.903], [-23.168, -3.868, 6.903], [-1.625, 1.316, 6.797], [-13.285, -3.166, 6.797], [-11.884, -1.04, 6.922], [-23.544, -5.522, 6.922], [-5.413, -0.468, 6.921], [-17.072, -4.95, 6.921], [-6.192, 1.727, 7.905], [-17.852, -2.755, 7.905], [-10.993, -3.19, 7.902], [-22.653, -7.672, 7.902], [-3.051, -0.632, 8.058], [-14.711, -5.113, 8.058], [-0.953, 2.166, 8.077], [-12.613, -2.316, 8.077], [-6.809, -0.006, 8.078], [-18.469, -4.488, 8.078], [-10.241, 0.665, 8.059], [-21.901, -3.817, 8.059], [-7.124, -1.751, 8.369], [-18.784, -6.233, 8.369], [-2.355, 3.25, 8.37], [-14.015, -1.231, 8.37], [-1.512, 0.986, 9.309], [-13.172, -3.496, 9.309], [-8.015, 0.495, 9.309], [-19.675, -3.987, 9.309], [-11.724, -1.414, 9.477], [-23.383, -5.896, 9.477], [-7.773, -2.988, 9.477], [-19.433, -7.47, 9.477], [-1.943, -0.747, 9.477], [-13.603, -5.229, 9.477], [-5.545, -0.08, 9.477], [-17.205, -4.562, 9.477], [-4.12, 2.014, 9.749], [-15.78, -2.468, 9.749], [-9.263, -2.014, 9.749], [-20.922, -6.496, 9.749], [-10.152, 0.208, 10.603], [-21.81, -4.271, 10.603], [-3.286, -0.23, 10.603], [-14.946, -4.712, 10.602], [-7.014, -2.152, 10.944], [-18.67, -6.633, 10.94], [-4.799, 0.738, 10.826], [-16.458, -3.745, 10.825], [-10.622, -1.528, 10.825], [-22.281, -6.004, 10.825], [-2.544, 3.624, 10.944], [-14.206, -0.86, 10.949], [-11.031, -3.26, 11.045], [-22.684, -7.736, 11.039], [-6.261, 1.75, 11.038], [-17.913, -2.725, 11.037], [-5.414, -0.481, 11.996], [-17.076, -4.963, 11.996], [-11.902, -1.051, 11.993], [-23.561, -5.524, 11.991], [-4.054, 1.596, 12.26], [-15.711, -2.895, 12.261], [-23.228, -8.905, 12.282], [-11.567, -4.435, 12.291], [-7.445, 2.252, 12.283], [-19.101, -2.232, 12.281], [-9.503, -1.659, 12.264], [-21.165, -6.13, 12.269], [-8.039, 0.499, 12.444], [-19.684, -3.99, 12.427], [-1.524, 0.956, 12.459], [-13.183, -3.548, 12.485], [-2.383, 3.283, 13.48], [-14.038, -1.223, 13.49], [-7.127, -1.809, 13.472], [-18.785, -6.308, 13.464], [-10.884, -3.614, 13.6], [-22.545, -8.079, 13.585], [-8.518, -0.835, 13.38], [-20.163, -5.315, 13.376], [-2.777, 1.633, 13.384], [-14.445, -2.871, 13.398], [-6.396, 2.081, 13.596], [-18.054, -2.403, 13.598], [-3.029, 0.87, 14.809], [-14.725, -3.645, 14.811], [-9.2, -0.444, 14.812], [-20.808, -4.908, 14.821], [-11.91, 0.492, 17.74], [-33.734, -6.017, 17.752], [-16.62, 0.102, 17.703], [-15.122, 2.543, 17.757], [-18.107, -2.352, 17.73], [-22.818, -2.77, 17.762], [-21.324, -0.307, 17.751], [-24.319, -5.206, 17.743], [-29.023, -5.617, 17.751], [-27.526, -3.171, 17.73], [-30.512, -8.052, 17.752], [-14.263, 0.297, 17.938], [-12.767, 2.731, 17.936], [-18.971, -0.116, 17.93], [-15.756, -2.135, 17.936], [-20.464, -2.549, 17.936], [-25.174, -2.963, 17.938], [-21.961, -5.013, 17.932], [-26.666, -5.417, 17.94], [-31.38, -5.816, 17.932], [-29.882, -3.377, 17.937], [-32.872, -8.253, 17.928], [-13.512, 1.515, 19.837], [-10.296, -0.522, 19.831], [-18.221, 1.107, 19.829], [-15.007, -0.927, 19.837], [-19.713, -1.337, 19.834], [-24.424, -1.746, 19.837], [-21.208, -3.784, 19.832], [-25.918, -4.19, 19.834], [-30.628, -4.599, 19.835], [-27.41, -6.637, 19.836], [-32.121, -7.043, 19.833], [-12.649, -0.726, 19.874], [-11.157, 1.717, 19.87], [-17.36, -1.134, 19.867], [-15.868, 1.311, 19.867], [-18.852, -3.578, 19.871], [-23.563, -3.99, 19.872], [-22.069, -1.542, 19.87], [-26.778, -1.951, 19.872], [-29.766, -6.84, 19.875], [-28.272, -4.395, 19.868], [-32.983, -4.802, 19.87], [-11.901, 0.494, 21.832], [-33.727, -6.025, 21.832], [-16.611, 0.086, 21.832], [-15.117, 2.531, 21.832], [-18.104, -2.358, 21.832], [-22.814, -2.766, 21.832], [-21.321, -0.321, 21.832], [-24.308, -5.21, 21.832], [-29.017, -5.618, 21.832], [-27.524, -3.173, 21.832], [-30.511, -8.062, 21.832], [-14.256, 0.29, 21.832], [-12.763, 2.735, 21.832], [-18.966, -0.117, 21.832], [-15.75, -2.154, 21.832], [-20.459, -2.562, 21.832], [-25.169, -2.969, 21.832], [-21.953, -5.006, 21.832], [-26.662, -5.414, 21.832], [-31.372, -5.821, 21.832], [-29.879, -3.377, 21.832], [-32.866, -8.266, 21.832], [-13.509, 1.512, 23.824], [-10.293, -0.525, 23.824], [-18.219, 1.105, 23.824], [-15.003, -0.932, 23.824], [-19.712, -1.34, 23.824], [-24.422, -1.747, 23.824], [-21.206, -3.784, 23.824], [-25.916, -4.192, 23.824], [-30.625, -4.599, 23.824], [-27.409, -6.636, 23.824], [-32.119, -7.044, 23.824], [-12.648, -0.728, 23.824], [-11.154, 1.716, 23.824], [-17.358, -1.136, 23.824], [-15.864, 1.309, 23.824], [-18.851, -3.58, 23.824], [-23.561, -3.988, 23.824], [-22.067, -1.543, 23.824], [-26.777, -1.951, 23.824], [-29.764, -6.84, 23.824], [-28.271, -4.395, 23.824], [-32.98, -4.803, 23.824]]}, "structure_relaxed_by_DFT": {"cell_angstrom": [[-1.723, 4.482, 0.0], [-23.319, -8.964, 0.0], [0.0, 0.0, 29.324]], "elements": ["F", "F", "F", "F", "F", "F", "Al", "Al", "Al", "Al", "F", "F", "F", "F", "F", "F", "F", "F", "F", "F", "F", "F", "Al", "Al", "Al", "Al", "F", "F", "F", "F", "F", "F", "F", "F", "F", "F", "F", "F", "Al", "Al", "Al", "Al", "F", "F", "F", "F", "F", "F", "F", "F", "F", "F", "F", "F", "Al", "Al", "Al", "Al", "F", "F", "F", "F", "F", "F", "F", "F", "F", "F", "F", "F", "Al", "Al", "Al", "Al", "F", "F", "F", "F", "F", "F", "F", "F", "F", "F", "F", "F", "Al", "Al", "Al", "Al", "F", "F", "F", "F", "F", "F", "Al", "Al", "Al", "Al", "Al", "Al", "Al", "Al", "Al", "Al", "Al", "Co", "Co", "Co", "Co", "Co", "Co", "Co", "Co", "Co", "Co", "Co", "Al", "Al", "Al", "Al", "Al", "Al", "Al", "Al", "Al", "Al", "Al", "Co", "Co", "Co", "Co", "Co", "Co", "Co", "Co", "Co", "Co", "Co", "Al", "Al", "Al", "Al", "Al", "Al", "Al", "Al", "Al", "Al", "Al", "Co", "Co", "Co", "Co", "Co", "Co", "Co", "Co", "Co", "Co", "Co", "Al", "Al", "Al", "Al", "Al", "Al", "Al", "Al", "Al", "Al", "Al", "Co", "Co", "Co", "Co", "Co", "Co", "Co", "Co", "Co", "Co", "Co"], "positions_angstrom": [[-9.545, -3.097, 5.5], [-21.205, -7.579, 5.5], [-5.054, 2.615, 5.503], [-16.714, -1.867, 5.503], [-7.877, 0.176, 6.797], [-19.537, -4.306, 6.797], [-4.026, -1.445, 6.904], [-15.685, -5.927, 6.904], [-11.508, 0.614, 6.903], [-23.168, -3.868, 6.903], [-1.625, 1.316, 6.797], [-13.285, -3.166, 6.797], [-11.884, -1.04, 6.922], [-23.544, -5.522, 6.922], [-5.413, -0.468, 6.921], [-17.072, -4.95, 6.921], [-6.192, 1.727, 7.905], [-17.852, -2.755, 7.905], [-10.993, -3.19, 7.902], [-22.653, -7.672, 7.902], [-3.051, -0.632, 8.058], [-14.711, -5.113, 8.058], [-0.953, 2.166, 8.077], [-12.613, -2.316, 8.077], [-6.809, -0.006, 8.078], [-18.469, -4.488, 8.078], [-10.241, 0.665, 8.059], [-21.901, -3.817, 8.059], [-7.124, -1.751, 8.369], [-18.784, -6.233, 8.369], [-2.355, 3.25, 8.37], [-14.015, -1.231, 8.37], [-1.512, 0.986, 9.309], [-13.172, -3.496, 9.309], [-8.015, 0.495, 9.309], [-19.675, -3.987, 9.309], [-11.724, -1.414, 9.477], [-23.383, -5.896, 9.477], [-7.773, -2.988, 9.477], [-19.433, -7.47, 9.477], [-1.943, -0.747, 9.477], [-13.603, -5.229, 9.477], [-5.545, -0.08, 9.477], [-17.205, -4.562, 9.477], [-4.12, 2.014, 9.749], [-15.78, -2.468, 9.749], [-9.263, -2.014, 9.749], [-20.922, -6.496, 9.749], [-10.157, 0.206, 10.575], [-21.817, -4.276, 10.576], [-3.297, -0.234, 10.575], [-14.956, -4.716, 10.575], [-7.006, -2.167, 10.924], [-18.665, -6.65, 10.924], [-4.803, 0.742, 10.844], [-16.461, -3.74, 10.844], [-10.623, -1.528, 10.844], [-22.282, -6.009, 10.843], [-2.547, 3.64, 10.924], [-14.209, -0.841, 10.928], [-11.037, -3.254, 11.039], [-22.695, -7.736, 11.034], [-6.269, 1.744, 11.037], [-17.928, -2.738, 11.035], [-5.428, -0.488, 11.973], [-17.087, -4.97, 11.973], [-11.913, -1.035, 11.973], [-23.572, -5.517, 11.972], [-4.026, 1.579, 12.252], [-15.684, -2.902, 12.249], [-23.242, -8.906, 12.299], [-11.583, -4.427, 12.306], [-7.458, 2.25, 12.301], [-19.115, -2.232, 12.299], [-9.487, -1.627, 12.253], [-21.148, -6.108, 12.255], [-8.067, 0.51, 12.477], [-19.723, -3.974, 12.474], [-1.533, 0.952, 12.468], [-13.193, -3.533, 12.479], [-2.38, 3.262, 13.461], [-14.038, -1.225, 13.47], [-7.134, -1.768, 13.46], [-18.791, -6.253, 13.458], [-10.877, -3.582, 13.566], [-22.539, -8.06, 13.561], [-8.545, -0.819, 13.438], [-20.2, -5.302, 13.436], [-2.781, 1.612, 13.43], [-14.446, -2.876, 13.438], [-6.372, 2.084, 13.564], [-18.029, -2.398, 13.562], [-3.069, 0.757, 14.781], [-14.756, -3.747, 14.775], [-9.32, -0.406, 14.804], [-20.956, -4.885, 14.813], [-11.899, 0.502, 17.702], [-33.725, -6.009, 17.735], [-16.61, 0.096, 17.703], [-15.116, 2.545, 17.724], [-18.096, -2.348, 17.688], [-22.808, -2.762, 17.727], [-21.315, -0.299, 17.738], [-24.309, -5.206, 17.708], [-29.015, -5.611, 17.711], [-27.516, -3.163, 17.722], [-30.502, -8.044, 17.717], [-14.253, 0.304, 17.914], [-12.76, 2.74, 17.918], [-18.965, -0.111, 17.912], [-15.743, -2.14, 17.921], [-20.453, -2.538, 17.919], [-25.164, -2.963, 17.916], [-21.951, -5.003, 17.915], [-26.659, -5.407, 17.921], [-31.372, -5.806, 17.915], [-29.872, -3.368, 17.921], [-32.862, -8.245, 17.915], [-13.504, 1.522, 19.831], [-10.289, -0.511, 19.828], [-18.215, 1.111, 19.825], [-14.998, -0.92, 19.831], [-19.705, -1.326, 19.83], [-24.417, -1.739, 19.828], [-21.2, -3.772, 19.828], [-25.91, -4.182, 19.829], [-30.621, -4.589, 19.828], [-27.404, -6.626, 19.83], [-32.114, -7.03, 19.83], [-12.643, -0.718, 19.857], [-11.153, 1.727, 19.856], [-17.352, -1.128, 19.854], [-15.859, 1.32, 19.857], [-18.846, -3.566, 19.86], [-23.555, -3.98, 19.858], [-22.063, -1.532, 19.861], [-26.771, -1.941, 19.863], [-29.76, -6.829, 19.861], [-28.266, -4.385, 19.86], [-32.977, -4.789, 19.86], [-11.896, 0.505, 21.839], [-33.722, -6.014, 21.839], [-16.605, 0.097, 21.839], [-15.112, 2.542, 21.839], [-18.099, -2.347, 21.839], [-22.809, -2.755, 21.839], [-21.315, -0.31, 21.839], [-24.302, -5.199, 21.839], [-29.012, -5.607, 21.839], [-27.518, -3.162, 21.839], [-30.505, -8.051, 21.839], [-14.251, 0.301, 21.839], [-12.757, 2.746, 21.839], [-18.96, -0.106, 21.839], [-15.744, -2.144, 21.839], [-20.454, -2.551, 21.839], [-25.164, -2.958, 21.839], [-21.947, -4.996, 21.839], [-26.657, -5.403, 21.839], [-31.367, -5.81, 21.839], [-29.873, -3.366, 21.839], [-32.86, -8.255, 21.839], [-13.504, 1.523, 23.832], [-10.288, -0.514, 23.832], [-18.214, 1.116, 23.832], [-14.997, -0.921, 23.832], [-19.707, -1.329, 23.832], [-24.417, -1.736, 23.832], [-21.2, -3.773, 23.832], [-25.91, -4.181, 23.832], [-30.62, -4.588, 23.832], [-27.404, -6.625, 23.832], [-32.113, -7.033, 23.832], [-12.642, -0.718, 23.832], [-11.149, 1.727, 23.832], [-17.352, -1.125, 23.832], [-15.859, 1.32, 23.832], [-18.846, -3.57, 23.832], [-23.555, -3.977, 23.832], [-22.062, -1.532, 23.832], [-26.772, -1.94, 23.832], [-29.758, -6.829, 23.832], [-28.265, -4.384, 23.832], [-32.975, -4.792, 23.832]]}, "run_times": ["search of a film's placings with PET-MAD (184 atoms): 158 s on 16 vCPUs (AMD EPYC).", "r²SCAN+rVV10 relaxation of a slab, 5 runs (88 to 184 atoms): 81 to 300 s each on 16 vCPUs (Intel Xeon).", "r²SCAN+rVV10 levels of a slab (184 atoms): 75 s on 16 vCPUs (AMD EPYC)."]}